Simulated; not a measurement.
{"reaction": "Ge(OEt)4 + H2S → Ge(OEt)3(SH) + EtOH", "what": "Exchange of OEt in tetraethoxygermane with H2S, in the gas", "ligands": {"OEt": "ethoxo", "SH": "sulfanyl"}, "about": "Each species is calculated as one uncharged molecule in vacuum, in its lowest form found, whatever its form in a real solid, liquid or vapour. Molecules are chosen to fill series, and some have never been made.", "series": ["Exchange of OEt in M(OEt)4 with H2S, in the gas", "Exchange of X in GeX4 with H2S, in the gas", "Exchange of OEt in Ge(OEt)4 with a co-reactant, in the gas"], "method": {"program": "The DFT code, in Gaussian basis sets, with all electrons and scalar relativity (X2C).", "structures": "Shapes, conformers and spins were searched with the learned potential OrbMol-v2. The lowest few of each spin were then relaxed in PBE0-D3(BJ), which also gave the harmonic vibrations. That used x2c-TZVPPall on C and H, and the energies' basis on other atoms.", "energies": "Single points on those structures, each with a search for lower electronic states, in x2c-TZVPPall (quadruple zeta from K on) with added diffuse functions, and with no counterpoise correction. Open shells are unrestricted, and so is a singlet where that lowers it. Each species has the spin that is lowest in ωB97M-V, which is the main method. ωB97M(2) is a double hybrid.", "CCSD(T)": "On restricted Hartree–Fock orbitals, in x2c-TZVPPall, plus MP2's change on going to x2c-QZVPPall with added diffuse functions. Hf to Hg instead have cc-pwCVTZ-PP and cc-pwCVQZ-PP, with core potentials. The valence is correlated, with any shells just under it, and the rest is frozen. It isn't extrapolated to a complete basis.", "thermal_terms": "An ideal gas at 1 bar, of rigid rotors with PBE0-D3(BJ)'s unscaled harmonic vibrations. The entropy of modes under about 100 cm⁻¹ is damped by Grimme's formula. Only one conformer counts, so entropies and free energies of floppy molecules are rough. All the methods share these terms, and the spin–orbit shift.", "charges_and_bond_orders": "Intrinsic charges and spin populations come from the DFT code's own form of intrinsic atomic orbitals, and bond orders are Wiberg–Mayer indices in similar orbitals.", "spin_orbit_coupling": "Only degenerate radicals' first-order lowering is counted, from their PBE0 orbitals, or for a free atom from the DFT code's built-in PBE atom."}, "check_against_measurements": "This reaction counts as unchecked, as the check had too few cases like it. On 30 measured exchange enthalpies (nearly all the mean, per ligand, of replacing all of a centre's halides, methyls or hydrides with HF or water), ωB97M-V is off by a mean of 5 kJ/mol (11%), and passes the marks that were set beforehand.", "check_of_the_search": "Of 139 random reactions that were searched again, with 2.5 times the effort and other random starts, 0 of 263 species and 2 of 32 saddles came out over 4 kJ/mol lower. The largest fall in a barrier was 41 kJ/mol (13%). The reaction enthalpies moved by a mean of 0.1 kJ/mol (0.04%). That leaves out 1 whose repeat hadn't ended.", "products_less_reactants": {"enthalpy_at_298_K_kJ_per_mol": {"ωB97M-V": -0.5, "PBE0-D3(BJ)": -10.6, "r²SCAN-D4": -3.6, "ωB97M(2)": -1.1, "CCSD(T)": 1.6}, "agreement": "The 5 values leave its sign open, as at least one is within 4 kJ/mol of zero. They span 12 kJ/mol.", "its_parts_kJ_per_mol": {"ωB97M-V electronic energy": -7.9, "spin–orbit shift": 0.0, "PBE0-D3(BJ) zero-point energy": 8.9, "heating to 298 K": -1.5}, "PBE0-D3(BJ)_entropy_at_298_K_J_per_mol_K": 39, "ωB97M-V_Gibbs_energy_at_1_bar_kJ_per_mol": {"298 K": -12, "500 K": -21, "700 K": -31}, "D3(BJ)_dispersion's_part_of_PBE0's_value_kJ_per_mol": 5.2}, "barrier": {"path": "One step, in the reactant's spin, in which one molecule of the co-reactant binds to the centre, and passes a hydrogen to the leaving ligand's donor atom. No other mechanism was searched, and one may be faster. Any complex of the two reactants isn't calculated here. Where a Lewis acid meets a base such as NH3 or H2O, the barrier from their complex can be higher by 100 kJ/mol or more.", "search": "It's the lowest found in 48 tries with the learned potential OrbMol-v2, refined in PBE0-D3(BJ). Only the potential's own saddle, which lies close by, was followed downhill to both sides.", "check_against_measurements": "This kind of step is unchecked, as the check had no such case. A check on 9 measured activation energies (of β-hydride elimination from alkyls of B, Al and Ga, and of the decay of SiH4, Si2H6 and GeH4) missed its marks, as only 5 gave a saddle in PBE0. With ωB97M-V added for such saddles, 9 of the same cases give one, and ωB97M-V is off by a mean of 10 kJ/mol (6.3%), and most on Si2H6, whose saddle lies under its products. Its changes between like molecules are 83% off, and too few are clear for a verdict.", "from_the_separate_reactants_to_the_saddle_without_tunnelling": {"enthalpy_at_298_K_kJ_per_mol": {"ωB97M-V": 73.8, "PBE0-D3(BJ)": 58.2, "r²SCAN-D4": 53.3, "ωB97M(2)": 76.2, "CCSD(T)": 79.4}, "agreement": "The 5 values agree on its sign. They span 26 kJ/mol, or 35% of ωB97M-V's.", "its_parts_kJ_per_mol": {"ωB97M-V electronic energy": 76.7, "spin–orbit shift": 0.0, "PBE0-D3(BJ) zero-point energy": 1.6, "heating to 298 K": -4.5}, "PBE0-D3(BJ)_entropy_at_298_K_J_per_mol_K": -162, "ωB97M-V_Gibbs_energy_at_1_bar_kJ_per_mol": {"298 K": 122, "500 K": 155, "700 K": 187}, "D3(BJ)_dispersion's_part_of_PBE0's_value_kJ_per_mol": -18.1}, "saddle_in_PBE0-D3(BJ)": {"imaginary_wavenumber_cm⁻¹": 813, "breaking": [{"bond": "S–H", "length_Å": 1.627, "order": 0.49}, {"bond": "Ge–O", "length_Å": 1.883, "order": 0.55}], "forming": [{"bond": "O–H", "length_Å": 1.202, "order": 0.4}, {"bond": "Ge–S", "length_Å": 2.731, "order": 0.33}], "moving_hydrogen's_intrinsic_charge_e": 0.27, "centre's_intrinsic_charge_e": 1.53, "atoms_Å": "Ge 0.000 0.000 0.000; C -2.337 -2.465 0.387; C -2.127 -1.578 -0.817; O -0.758 -1.229 -1.000; H -1.722 -3.363 0.318; H -2.080 -1.934 1.305; H -3.385 -2.767 0.455; H -2.410 -2.103 -1.733; H -2.746 -0.681 -0.737; C -1.199 1.929 -2.624; C -0.343 2.490 -1.517; O 0.555 1.516 -0.970; H -1.829 2.719 -3.038; H -1.849 1.137 -2.250; H -0.586 1.522 -3.430; H 0.289 3.306 -1.874; H -0.955 2.863 -0.696; C 1.384 -2.704 1.461; C 1.930 -1.304 1.612; O 0.938 -0.307 1.448; H 1.025 -2.868 0.443; H 0.559 -2.875 2.155; H 2.167 -3.437 1.668; H 2.323 -1.148 2.620; H 2.751 -1.145 0.909; C -1.740 0.774 3.117; C -1.327 1.561 1.895; O -1.421 0.779 0.720; H -2.750 0.380 2.992; H -1.726 1.411 4.005; H -1.056 -0.059 3.278; H -1.992 2.422 1.761; H -0.313 1.954 2.032; S 2.054 -0.599 -1.698; H 1.303 0.842 -1.627; H 3.111 -0.089 -1.047"}}, "rates": {"method": "Transition-state theory for this one path, with no tunnelling or recrossing, for a free precursor molecule in 100 Pa of the co-reactant. It's capped where the step or its reverse would outrun the collisions of hard spheres 5 Å across. Where the two bind by over about 90 kJ/mol, most of the precursor can be held as their complex, and reacts more slowly than this. It's the forward rate alone, in the high-pressure limit, so a small molecule at a reactor's pressure can be far slower, and a surface far faster. The rates aren't checked against measurements, and an error of 10 kJ/mol changes one 8-fold at 300 °C. The methods share their entropies, whose error can be tenfold too, and isn't in the spread.", "200 °C": {"log10_of_the_rate_per_s": {"ωB97M-V": -6.6, "PBE0-D3(BJ)": -4.9, "r²SCAN-D4": -4.4, "ωB97M(2)": -6.9, "CCSD(T)": -7.2}, "spread_across_methods_in_powers_of_ten": 2.9, "in_ωB97M-V": {"set_by": "the saddle", "ΔH_kJ_per_mol": 75, "log10_of_the_prefactor_of_exp(−ΔH/RT)_per_s": 1.6}}, "300 °C": {"log10_of_the_rate_per_s": {"ωB97M-V": -5.1, "PBE0-D3(BJ)": -3.7, "r²SCAN-D4": -3.2, "ωB97M(2)": -5.3, "CCSD(T)": -5.6}, "spread_across_methods_in_powers_of_ten": 2.4, "in_ωB97M-V": {"set_by": "the saddle", "ΔH_kJ_per_mol": 76, "log10_of_the_prefactor_of_exp(−ΔH/RT)_per_s": 1.8}}, "400 °C": {"log10_of_the_rate_per_s": {"ωB97M-V": -4.0, "PBE0-D3(BJ)": -2.8, "r²SCAN-D4": -2.4, "ωB97M(2)": -4.2, "CCSD(T)": -4.4}, "spread_across_methods_in_powers_of_ten": 2.0, "in_ωB97M-V": {"set_by": "the saddle", "ΔH_kJ_per_mol": 77, "log10_of_the_prefactor_of_exp(−ΔH/RT)_per_s": 1.9}}}, "species": [{"species": "Ge(OEt)4", "name": "tetraethoxygermane", "formula": "C8H20GeO4", "spin": "singlet", "starts_relaxed": {"by the learned potential": 68, "by DFT, until clearly higher": 2}, "in_PBE0-D3(BJ)": {"bonds_to_the_centre": [{"ligand": "OEt", "count": 4, "distances_Å": {"Ge–O": 1.752}, "bond_order": 0.78, "relaxed_force_constant_N_per_m": 402, "ligand's_intrinsic_charge_e": -0.41}], "angles_degrees": {"O–Ge–O": [106, 117]}, "centre's_charge_e": {"intrinsic": 1.63, "Bader": 2.48}, "dipole_moment_D": 0.06, "highest_filled_level_eV": -7.91, "orbital_gap_eV": 7.76, "zero_point_energy_kJ_per_mol": 744.1, "entropy_at_298_K_J_per_mol_K": 571, "strongest_harmonic_infrared_bands_[cm⁻¹,km/mol]": [[666, 173], [1100, 391], [1130, 527], [3042, 233], [3123, 145]], "atoms_Å": "Ge 0.000 0.000 0.000; C -1.976 -2.227 -1.523; C -0.792 -2.561 -0.645; O 0.233 -1.580 -0.719; H -2.458 -1.302 -1.198; H -1.663 -2.101 -2.561; H -2.718 -3.028 -1.479; H -1.113 -2.692 0.393; H -0.330 -3.497 -0.969; C -0.188 0.978 -3.213; C -0.391 1.858 -2.001; O -0.959 1.151 -0.907; H 0.204 1.566 -4.046; H -1.131 0.524 -3.521; H 0.523 0.175 -3.001; H 0.556 2.318 -1.701; H -1.093 2.664 -2.229; C 2.676 -0.603 1.888; C 2.718 -0.104 0.463; O 1.597 0.705 0.136; H 1.815 -1.256 2.051; H 2.607 0.232 2.587; H 3.579 -1.174 2.116; H 3.595 0.530 0.307; H 2.788 -0.946 -0.233; C -0.611 1.785 2.774; C -1.557 0.796 2.132; O -0.873 -0.273 1.493; H 0.037 1.286 3.495; H -1.174 2.564 3.293; H 0.020 2.267 2.024; H -2.192 0.329 2.890; H -2.212 1.304 1.418"}}, {"species": "H2S", "name": "hydrogen sulfide", "formula": "H2S", "smiles": "S", "spin": "singlet"}, {"species": "Ge(OEt)3(SH)", "name": "triethoxy(sulfanyl)germane", "formula": "C6H16GeO3S", "spin": "singlet", "starts_relaxed": {"by the learned potential": 64, "by DFT, until clearly higher": 3}, "in_PBE0-D3(BJ)": {"bonds_to_the_centre": [{"ligand": "OEt", "count": 3, "distances_Å": {"Ge–O": 1.758}, "bond_order": 0.77, "relaxed_force_constant_N_per_m": 386, "ligand's_intrinsic_charge_e": -0.41}, {"ligand": "SH", "count": 1, "distances_Å": {"Ge–S": 2.202}, "bond_order": 0.93, "relaxed_force_constant_N_per_m": 225, "ligand's_intrinsic_charge_e": -0.19}], "angles_degrees": {"O–Ge–O": [105, 106, 116], "O–Ge–S": [107, 108, 116]}, "centre's_charge_e": {"intrinsic": 1.42, "Bader": 2.25}, "dipole_moment_D": 0.56, "highest_filled_level_eV": -7.7, "orbital_gap_eV": 7.31, "zero_point_energy_kJ_per_mol": 582.5, "entropy_at_298_K_J_per_mol_K": 545, "strongest_harmonic_infrared_bands_[cm⁻¹,km/mol]": [[1098, 330], [1127, 230], [1416, 90], [3048, 88], [3127, 89]], "atoms_Å": "Ge 0.000 0.000 0.000; C -0.866 3.258 0.614; C -0.847 2.545 -0.718; O -1.169 1.168 -0.600; H -1.839 3.146 1.095; H -0.105 2.855 1.285; H -0.669 4.323 0.474; H 0.130 2.669 -1.200; H -1.597 2.970 -1.391; C -1.700 -3.319 -1.555; C -1.187 -1.902 -1.577; O -0.750 -1.559 -0.269; H -2.528 -3.415 -0.852; H -2.053 -3.609 -2.547; H -0.910 -4.009 -1.253; H -1.974 -1.212 -1.898; H -0.355 -1.811 -2.287; C -1.868 0.109 2.765; C -0.527 -0.577 2.642; O 0.341 0.074 1.718; H -1.743 1.153 3.059; H -2.411 0.083 1.817; H -2.479 -0.393 3.518; H 0.000 -0.557 3.599; H -0.661 -1.624 2.356; S 1.911 0.331 -1.042; H 2.592 -0.204 -0.015"}}, {"species": "EtOH", "name": "ethanol", "formula": "C2H6O", "smiles": "CCO", "spin": "singlet"}], "run_times": ["search over shapes, conformers and spins, with the learned potential OrbMol-v2, 4 runs (3 to 33 atoms): 17 to 513 s each on 4 vCPUs (AMD EPYC).", "PBE0-D3(BJ) relaxations and vibrations, in the DFT code, 2 runs (27 to 33 atoms): 277 to 287 s each on 16 vCPUs (AMD EPYC).", "single points in four functionals, with PBE0's charges and bond orders, in the DFT code, 3 runs (27 to 36 atoms): 100 to 350 s each on 16 vCPUs (AMD EPYC).", "PBE0-D3(BJ) relaxations and vibrations, in the DFT code, 2 runs (3 to 9 atoms): 8 to 13 s each on 4 vCPUs (AMD EPYC).", "single points in four functionals, with PBE0's charges and bond orders, in the DFT code, 2 runs (3 to 9 atoms): 10 to 28 s each on 4 vCPUs (AMD EPYC).", "CCSD(T) in a triple-zeta basis, and MP2 in a quadruple-zeta one, in the DFT code, 3 runs (27 to 36 atoms): 47 to 81 s each on one H200.", "CCSD(T) in a triple-zeta basis, and MP2 in a quadruple-zeta one, in the DFT code (3 atoms): 7 s on 4 vCPUs (AMD EPYC).", "CCSD(T) in a triple-zeta basis, and MP2 in a quadruple-zeta one, in the DFT code (9 atoms): 7 s on 8 vCPUs (AMD EPYC).", "search for the saddle point, with the learned potential OrbMol-v2 (36 atoms): 1,707 s on 4 vCPUs (AMD EPYC).", "PBE0-D3(BJ) saddle search and vibrations, in the DFT code (36 atoms): 352 s on 16 vCPUs (AMD EPYC)."]}